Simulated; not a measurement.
{"formula": "La3InO6", "space_group": "Cmc2_1", "property": "point defect", "of": {"defect": "In vacancy"}, "method": {"name": "HSE06 supercell at one k-point, with the atoms held where r²SCAN left them after a search in PBEsol, and corrected for its size", "program": "VASP 6.6.1, with our DFT code for the band gap and the permittivities, and pydefect 0.10.1 for the correction", "known_error": "This sort of defect wasn't checked systematically, but donors' levels deeper than 0.1 eV were 0.3 eV from measured ones on average, and anion vacancies' 0.5 eV."}, "notes": ["Charges from +3 to −3 were calculated, in a supercell of 60 atoms whose images lie 9.6 Å apart. There, at one mean-value k-point, away from Γ, VASP relaxed 48 defect structures with PBEsol, and then, with r²SCAN, the best at each charge that the defect held. A relaxation stops, often at its first step in the second functional, once it is predicted to gain under 4 meV more in the first or 8 meV in the second, and that gain is counted. One that runs out of steps may have up to 50 meV left. The size correction (after Kumagai and Oba) uses a static permittivity of 17.3 to 18.4 by axis.", "At a charge of −1 or above, the vacancy's holes can bond the anions around it in many ways. So further starting structures brought those anions together, or moved one towards the empty site. The most promising new structures, if any, were also relaxed in r²SCAN, and count where it finds them clearly lower. A still lower one isn't ruled out.", "Only the nearest neighbours are listed, so longer bonds may be left out.", "The remaining notes are on the crystal's structure and ground state.", "The gap in r²SCAN is typically 20 to 30% too narrow, by our tests."], "caution": "Some of these results are doubtful; see the notes after them.", "values": {"host_band_gap_eV": 4.28, "stable_charges": [2, 1, 0, -1, -3], "transition_levels": [{"charges": "+2/+1", "above_valence_band_eV": 1.07, "below_conduction_band_eV": 3.2}, {"charges": "+1/0", "above_valence_band_eV": 1.43, "below_conduction_band_eV": 2.85}, {"charges": "0/-1", "above_valence_band_eV": 1.55, "below_conduction_band_eV": 2.73}, {"charges": "-1/-3", "above_valence_band_eV": 1.8, "below_conduction_band_eV": 2.48}]}, "structure": {"cell": {"a": 9.466, "b": 11.902, "c": 5.842}, "sites": [["La", "4a", 0, 0.1034, 0], ["La", "8b", 0.1958, 0.3934, 0.0432], ["In", "4a", 0, 0.314, 0.5678], ["O", "4a", 0, 0.2823, 0.2256], ["O", "4a", 0, 0.4681, 0.734], ["O", "8b", 0.1594, 0.0135, 0.2732], ["O", "8b", 0.1595, 0.2365, 0.7569]], "relaxed_in": "r²SCAN", "starting_structure": "a calculated one from the Alexandria database"}, "ground_state": {"method": "r²SCAN", "program": "our DFT code", "energy_above_hull_meV_per_atom": 29, "magnetic_order": "none"}, "notes_on_the_results": {"notes": ["VASP then ran HSE06 on seven of the defect's structures and on the perfect cell, with the atoms held. Those are the states that were stable in r²SCAN or might become so, and the hybrid hasn't tested any other charge. The valence-band top is the perfect cell's highest level, moved by r²SCAN's step from its k-point to the true top, and the gap of 4.3 eV is HSE06's by our DFT code.", "As the Fermi level rises through the gap, the defect's charge goes from +2 to +1, then 0, then −1, then −3. (+2/+1) lies 1.07 eV above the valence-band top and 3.20 eV below the conduction-band bottom. (+1/0) lies 1.43 eV above the valence-band top and 2.85 eV below the conduction-band bottom. (0/−1) lies 1.55 eV above the valence-band top and 2.73 eV below the conduction-band bottom. (−1/−3) lies 1.80 eV above the valence-band top and 2.48 eV below the conduction-band bottom. It takes more than one electron at once (negative U), and there the charge −2 lies 0.32 eV higher.", "Counting from the valence-band top, the study from r²SCAN's energies, in the same gap, has (+2/+1) at 1.07 eV; (+1/0) at 1.26 eV; (0/−1) at 1.47 eV; (−1/−3) at 1.67 eV.", "At a charge of −3, its 4 nearest O (at first 2.03 to 2.09 Å away) move by 0.4 to 0.7 Å outwards. At a charge of −1, one O atom nearby moves 1.0 Å towards the site, and then has 1 O at 1.49 Å, while 2 other O atoms move 0.6 to 0.8 Å. At a charge of 0, with one unpaired electron and 94% of the atoms' spin on two O, one O atom nearby moves 1.2 Å towards the site, and then has 1 O at 1.37 Å, while one other O atom moves 0.8 Å away from the site. At a charge of +1, one O atom nearby moves 2.3 Å, into the empty site, and then has 2 O at 1.46 Å. At a charge of +2, with one unpaired electron and 97% of the atoms' spin on three O, one O atom nearby moves 2.2 Å, into the empty site, and then has 2 O at 1.36 Å.", "At a charge of 0, HSE06 leaves a force of 1.9 eV/Å, net of any in the perfect cell, on an atom, so that state might gain up to some tenths of an eV by relaxing.", "The charge 0 is stable by only 0.06 eV, which is within this method's error, so it may not be stable at all. HSE06 often makes so wide a gap too narrow, by a few tenths of an eV or, in the widest, by over 2 eV, so levels may lie further from one edge or both than is given, and one just inside the true gap may be missed."]}, "run_times": {"this_property": ["Our DFT code, r²SCAN single point (20 atoms, 32 k-points): 20 s on 4 vCPUs (Intel Xeon Platinum 8488C).", "Our DFT code, HSE06 single point with band energies (20 atoms, 16 k-points, bands at 2 k-points): 47 s on 16 vCPUs (AMD EPYC 9R45).", "Our DFT code, r²SCAN single point with band energies (20 atoms, 54 k-points, bands at 4 k-points): 64 s on 4 vCPUs (AMD EPYC 7R43).", "Our DFT code, r²SCAN DFPT Γ-point phonons, permittivity and Born charges with their ground state (20 atoms, 32 k-points, further k-points of its own for the field's response): 1.7 min on 16 vCPUs (AMD EPYC).", "pydefect, finite-size charge corrections, 66 runs: 2 to 6 s each on 4 vCPUs, summing to 2.8 min.", "Its runs, timed or not, include those on the perfect crystal, and the semilocal search for the defect's structures."]}}